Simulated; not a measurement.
{"formula": "AgInSiSe4", "space_group": "I-4", "property": "band gap under pressure", "method": {"name": "r²SCAN+rVV10, from cells of slightly less and more volume with the shape and atoms relaxed, at 0 K", "program": "dft", "known_error": "In our tests of r²SCAN on nine mostly stiff crystals without moments, the gap's dE/d ln V was on average 1.0 eV from the measured one and its dE/dP 7 meV per GPa, though a soft crystal's error per GPa can be many times that."}, "notes": ["The remaining notes are on the crystal's structure and ground state.", "r²SCAN+rVV10 puts Cu's and Ag's filled d levels too high, so such a compound's gap is typically 0.6 to 1.1 eV too narrow, and can close."], "caution": "Some of these results are doubtful; see the notes after them.", "values": {"gap_slope_with_pressure_meV_per_GPa": 36.3, "gap_slope_with_log_volume_eV": -1.39, "least_direct_gap_slope_with_log_volume_eV": -0.38, "hydrostatic_bulk_modulus_GPa": 38.3}, "structure": {"cell": {"a": 5.755, "c": 10.716}, "sites": [["Ag", "2a", 0, 0, 0], ["In", "2c", 0, 0.5, 0.25], ["Si", "2b", 0, 0, 0.5], ["Se", "8g", 0.1952, 0.2497, 0.6287]], "relaxed_in": "r²SCAN+rVV10", "starting_structure": "a calculated one, made by putting other elements into a structure from the Materials Project or the Crystallography Open Database and relaxing it with the learned potential PET-OMat"}, "ground_state": {"method": "r²SCAN+rVV10", "program": "dft", "energy_above_hull_meV_per_atom": 0, "band_gap_eV": 1.69, "magnetic_order": "none"}, "notes_on_the_results": {"notes": ["With 2% less and more volume (steps of 0.02 in ln V), and the shape and atoms relaxed, the pressure changes by +0.81 and −0.72 GPa, which is a bulk modulus of 38.3 GPa. Each 1% of volume changes a by 0.33% and c by 0.34%.", "The r²SCAN+rVV10 gap changes by +27 meV when squeezed and by −28 meV when stretched, so dE/d ln V is −1.39 eV and dE/dP is 36.3 meV per GPa.", "The least direct gap changes by +7 meV when squeezed and by −8 meV when stretched, so its dE/d ln V is −0.38 eV and its dE/dP is 9.9 meV per GPa.", "A slope of under 1 eV in the volume is within the method's error, so even its sign is unsure."]}, "run_times": {"this_property": ["r²SCAN+rVV10 relaxation in a fixed cell, 7 runs (7 atoms, 245 k-points): from 7 s (1 step) to 14 s (4 steps) on 16 vCPUs (AMD EPYC), summing to 75 s.", "r²SCAN+rVV10 single point with band energies, 3 runs (7 atoms, 4×4×4 k-mesh, bands at 46 k-points): 14 to 18 s each on 4 vCPUs (AMD EPYC), summing to 48 s.", "Together these used 23 vCPU-minutes."]}}